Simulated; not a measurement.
{"formula": "C12H16CaCl2N4O4", "space_group": "C2/c", "property": "electric field gradients and quadrupole couplings", "method": {"name": "r²SCAN+rVV10", "program": "dft", "known_error": "In our tests on 74 crystals, 83 quadrupole couplings of various elements lay typically 10% from the measured ones, and within 25% four times in five, though small ones can be far off."}, "notes": ["The gradients are for atoms at rest. Vzz is the tensor's principal value of largest size. A coupling is the size of eQVzz/h, for the isotope's tabulated quadrupole moment Q (Stone, IAEA, INDC(NDS)-0833, 2021). A site's number counts its element's sites in the structure's order.", "Our tests had no ²H, and no ¹⁴N in a molecule. Where water or a CH₃, NH₃ or NH₄ group turns, a measured coupling is an average, and can be far smaller.", "The remaining notes are on the crystal's structure and ground state.", "In a crystal of molecules, the gap in r²SCAN+rVV10 was typically 35 to 45% narrower than by G₀W₀ in our tests."], "values": {"sites": {"Ca": {"Vzz_1e21_V_per_m2": -2.43, "asymmetry": 0.04, "isotope": "43Ca", "quadrupole_coupling_size_MHz": 2.4, "highest_NQR_line_MHz": 0.514}, "C1": {"Vzz_1e21_V_per_m2": 3.19, "asymmetry": 0.06}, "C2": {"Vzz_1e21_V_per_m2": 3.44, "asymmetry": 0.64}, "C3": {"Vzz_1e21_V_per_m2": 3.6, "asymmetry": 0.33}, "C4": {"Vzz_1e21_V_per_m2": 3.83, "asymmetry": 0.1}, "C5": {"Vzz_1e21_V_per_m2": 3.39, "asymmetry": 0.54}, "C6": {"Vzz_1e21_V_per_m2": 2.2, "asymmetry": 0.59}, "O1": {"Vzz_1e21_V_per_m2": -14.3, "asymmetry": 0.77, "isotope": "17O", "quadrupole_coupling_size_MHz": 8.83, "highest_NQR_line_MHz": 2.43}, "O2": {"Vzz_1e21_V_per_m2": -13.7, "asymmetry": 0.62, "isotope": "17O", "quadrupole_coupling_size_MHz": 8.51, "highest_NQR_line_MHz": 2.4}, "N1": {"Vzz_1e21_V_per_m2": -5.7, "asymmetry": 0.37, "isotope": "14N", "quadrupole_coupling_size_MHz": 2.82, "highest_NQR_line_MHz": 2.37}, "N2": {"Vzz_1e21_V_per_m2": -9.07, "asymmetry": 0.3, "isotope": "14N", "quadrupole_coupling_size_MHz": 4.48, "highest_NQR_line_MHz": 3.7}, "H1": {"Vzz_1e21_V_per_m2": 3.6, "asymmetry": 0.13, "isotope": "2H", "quadrupole_coupling_size_MHz": 0.249, "highest_NQR_line_MHz": 0.195}, "H2": {"Vzz_1e21_V_per_m2": 3.67, "asymmetry": 0.13, "isotope": "2H", "quadrupole_coupling_size_MHz": 0.254, "highest_NQR_line_MHz": 0.198}, "H3": {"Vzz_1e21_V_per_m2": 2.85, "asymmetry": 0.05, "isotope": "2H", "quadrupole_coupling_size_MHz": 0.197, "highest_NQR_line_MHz": 0.15}, "H4": {"Vzz_1e21_V_per_m2": 2.76, "asymmetry": 0.06, "isotope": "2H", "quadrupole_coupling_size_MHz": 0.191, "highest_NQR_line_MHz": 0.146}, "H5": {"Vzz_1e21_V_per_m2": 3.26, "asymmetry": 0.16, "isotope": "2H", "quadrupole_coupling_size_MHz": 0.226, "highest_NQR_line_MHz": 0.178}, "H6": {"Vzz_1e21_V_per_m2": 2.75, "asymmetry": 0.07, "isotope": "2H", "quadrupole_coupling_size_MHz": 0.19, "highest_NQR_line_MHz": 0.146}, "H7": {"Vzz_1e21_V_per_m2": 2.76, "asymmetry": 0.06, "isotope": "2H", "quadrupole_coupling_size_MHz": 0.191, "highest_NQR_line_MHz": 0.146}, "H8": {"Vzz_1e21_V_per_m2": 2.93, "asymmetry": 0.19, "isotope": "2H", "quadrupole_coupling_size_MHz": 0.202, "highest_NQR_line_MHz": 0.161}, "Cl": {"Vzz_1e21_V_per_m2": -2.17, "asymmetry": 0.65, "Vzz_axis": "at 60° to the line to its nearest atom, an H", "isotope": "35Cl", "quadrupole_coupling_size_MHz": 4.29, "highest_NQR_line_MHz": 2.29}}}, "structure": {"cell": {"a": 21.438, "b": 6.715, "c": 12.701, "beta": 118.21}, "sites": [["Ca", "4e", 0, 0.0509, 0.25], ["C", "8f", 0.1425, 0.4299, 0.9427], ["C", "8f", 0.1567, 0.3954, 0.0598], ["C", "8f", 0.1707, 0.0638, 0.4919], ["C", "8f", 0.1974, 0.4865, 0.9206], ["C", "8f", 0.2265, 0.0272, 0.8685], ["C", "8f", 0.2351, 0.0082, 0.4827], ["O", "8f", 0.0259, 0.2965, 0.144], ["O", "8f", 0.1121, 0.0648, 0.4001], ["N", "8f", 0.1773, 0.1113, 0.5978], ["N", "8f", 0.2212, 0.4167, 0.1535], ["H", "8f", 0.0049, 0.2709, 0.0581], ["H", "8f", 0.0303, 0.4413, 0.151], ["H", "8f", 0.0895, 0.4083, 0.8704], ["H", "8f", 0.1151, 0.3474, 0.0796], ["H", "8f", 0.1327, 0.1503, 0.6022], ["H", "8f", 0.1743, 0.0098, 0.7926], ["H", "8f", 0.1873, 0.4893, 0.3293], ["H", "8f", 0.2242, 0.1102, 0.6757], ["Cl", "8f", 0.0383, 0.2367, 0.6342]], "relaxed_in": "r²SCAN+rVV10", "starting_structure": "a measured one from the Crystallography Open Database"}, "ground_state": {"method": "r²SCAN+rVV10", "program": "dft", "energy_above_hull_meV_per_atom": 157, "magnetic_order": "none"}, "notes_on_the_results": {"notes": ["By Löwdin's projections, Cl's p orbital along the axis of Vzz holds 1.91 electrons, and the two across it 1.86 each on average. These counts move charge from anions to cations, so they compare only between sites with like neighbours, and to about 0.03 electron. In our tests an imbalance of under 0.2 electron followed the gradient poorly."]}, "run_times": {"this_property": ["r²SCAN+rVV10 single point with electric field gradients (78 atoms, 54 k-points): 37 s on 16 vCPUs (Intel Xeon).", "r²SCAN+rVV10 single point (78 atoms, 54 k-points): 65 s on 16 vCPUs (Intel Xeon).", "Together these used 27 vCPU-minutes."]}}